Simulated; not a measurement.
{"formula": "V6FePt", "space_group": "Pm-3", "property": "Bader charges", "method": {"name": "r²SCAN, with Bader's analysis of the density", "program": "our DFT code", "known_error": "In our tests on over 100 crystals, our DFT code's and VASP's mean charges of an element differed by 0.01 e in the median, and by about 0.3 e at most, in perchlorates, where our DFT code's match a calculation with all the electrons."}, "notes": ["A Bader charge is not an oxidation state: in a salt it's usually smaller, and in an alloy it also counts how the atoms share the space.", "Our own script averages the atoms' charges, and gives any maximum of the density on a bond between two like atoms of a non-metal or metalloid to those atoms.", "Electrons between the atoms, as in an electride, count as an atom's unless the density has a maximum there.", "The values leave out spin–orbit coupling.", "The remaining notes are on the crystal's structure and ground state.", "r²SCAN puts the magnetic metals Cr, Fe and Co too low in energy beside many of their compounds, so one that has been made can seem unstable, most of all where that element is among its competing phases.", "r²SCAN can give a metal moments that are too large, or that the real one lacks, and can choose the wrong order."], "structure": {"cell": {"a": 4.722}, "sites": [["V", "6f", 0.2445, 0, 0.5], ["Fe", "1a", 0, 0, 0], ["Pt", "1b", 0.5, 0.5, 0.5]], "relaxed_in": "r²SCAN", "starting_structure": "a guess, made by putting other elements into another crystal's structure, and relaxing or resizing it with learned potentials"}, "values": {"mean_charges_e": {"V": 0.61, "Fe": -1.3, "Pt": -2.35}, "mean_basin_volumes_Å3": {"V": 11.2, "Fe": 16.4, "Pt": 22.0}}, "ground_state": {"method": "r²SCAN", "program": "our DFT code", "energy_above_hull_meV_per_atom": 15, "magnetic_order": "antiferromagnetic"}, "run_times": {"this_property": ["Our DFT code, r²SCAN single point with Bader charges (16 atoms, 432 k-points, spin-polarised): 26 s on 16 vCPUs (AMD EPYC)."]}}